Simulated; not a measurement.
{"formula": "PdCu7Zn4", "space_group": "P-1", "property": "plasma frequency and Fermi velocity", "method": {"name": "r²SCAN", "program": "The DFT code and BoltzTraP2 26.3.1", "known_error": "In our tests on 28 metals, its plasma frequencies missed the measured ones by 13% in the median and were mostly too high, most of all in the magnets Fe and FeSn, at 1.7 and 2.6 times the measured."}, "notes": ["BoltzTraP2 interpolated the bands from 14878 irreducible k-points. The sums over the Fermi surface are at 300 K, without spin–orbit coupling. The plasma frequency is Drude's, unscreened. All electrons are taken to have one mean free path λ, which isn't calculated. Correlations that make electrons heavier are left out."], "values": {"plasma_frequency_eV": 7.74, "rms_fermi_velocity_1e5_m_per_s": 10.1, "resistivity_times_mean_free_path_1e-16_ohm_m2": 8.55, "lowest_plasma_frequency_eV": 7.17, "highest_plasma_frequency_eV": 8.31, "resistivity_times_mean_free_path_along_best_axis_1e-16_ohm_m2": 7.53, "resistivity_times_mean_free_path_along_worst_axis_1e-16_ohm_m2": 9.6}, "structure": {"cell": {"a": 4.514, "b": 5.204, "c": 6.875, "alpha": 67.66, "beta": 89.66, "gamma": 89.99}, "sites": [["Pd", "1a", 0, 0, 0], ["Cu", "1c", 0, 0.5, 0], ["Cu", "2i", 0.1682, 0.5747, 0.337], ["Cu", "2i", 0.3294, 0.67, 0.669], ["Cu", "2i", 0.4961, 0.7392, 0.0009], ["Zn", "2i", 0.1704, 0.0897, 0.3286], ["Zn", "2i", 0.3397, 0.1797, 0.6703]], "relaxed_in": "r²SCAN", "starting_structure": "a calculated one from the Alexandria database"}, "ground_state": {"method": "r²SCAN", "program": "dft", "energy_above_hull_meV_per_atom": 51, "magnetic_order": "none"}, "notes_on_the_results": {"notes": ["The plasma frequency is 8.31 eV at 4° from the normal to the bc plane, 7.69 along c and 7.17 at 4° from the normal to the ac plane, with a root mean square of 7.74. On their own k-mesh, these sums have 0.28 states per eV and atom at the Fermi level.", "The resistivity times λ is 7.53 × 10⁻¹⁶ Ω m² at 3° from a, 8.79 at 8° from c and 9.60 at 8° from the normal to the ac plane, with a harmonic mean of 8.55."]}, "run_times": {"this_property": ["r²SCAN single point with band energies, 34 runs (12 atoms, 288 k-points): from 17 s (bands at 601 k-points) to 1.9 min (bands at 702 k-points) on 16 vCPUs, summing to 25 min.", "BoltzTraP2, band interpolation and Boltzmann transport, 3 runs (12 atoms): from 13 s (6 bands, 242 irreducible k-points) to 25 s (8 bands, 1,802 irreducible k-points) on 4 vCPUs (Intel Xeon), summing to 55 s.", "BoltzTraP2, band interpolation and Boltzmann transport, 2 runs (12 atoms, 8 bands): 83 s (5,322 irreducible k-points) and 11 min (14,878 irreducible k-points) on 32 vCPUs.", "Together these used 13 vCPU-hours."]}}